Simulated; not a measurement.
{"formula": "Sr3Rh4Ge4", "space_group": "I-43m", "property": "plasma frequency and Fermi velocity", "method": {"name": "r²SCAN", "program": "The DFT code and BoltzTraP2 26.3.1", "known_error": "In our tests on 28 metals, its plasma frequencies missed the measured ones by 13% in the median and were mostly too high, most of all in the magnets Fe and FeSn, at 1.7 and 2.6 times the measured."}, "notes": ["BoltzTraP2 interpolated the bands from 104 irreducible k-points. The sums over the Fermi surface are at 300 K, without spin–orbit coupling. The plasma frequency is Drude's, unscreened. All electrons are taken to have one mean free path λ, which isn't calculated. Correlations that make electrons heavier are left out."], "structure": {"cell": {"a": 7.706}, "sites": [["Sr", "6b", 0, 0.5, 0.5], ["Rh", "8c", 0.1337, 0.1337, 0.1337], ["Ge", "8c", 0.3146, 0.3146, 0.3146]], "relaxed_in": "r²SCAN", "starting_structure": "a calculated one, made by putting other elements into a structure from the Materials Project or the Crystallography Open Database and relaxing it with the learned potential PET-OMat"}, "values": {"plasma_frequency_eV": 2.31, "rms_fermi_velocity_1e5_m_per_s": 3.07, "resistivity_times_mean_free_path_1e-16_ohm_m2": 31.7}, "ground_state": {"method": "r²SCAN", "program": "dft", "energy_above_hull_meV_per_atom": 11, "magnetic_order": "none"}, "notes_on_the_results": {"notes": ["On their own k-mesh, these sums have 0.45 states per eV and atom at the Fermi level."]}, "run_times": {"this_property": ["r²SCAN single point with band energies, 2 runs (11 atoms, 6×6×6 k-mesh): 18 s (bands at 20 k-points) and 25 s (bands at 47 k-points) on 4 vCPUs (AMD EPYC).", "r²SCAN single point with band energies, 3 runs (11 atoms, 6×6×6 k-mesh): from 12 s (bands at 104 k-points) to 36 s (bands at 320 k-points) on 16 vCPUs (AMD EPYC), summing to 82 s.", "BoltzTraP2, band interpolation and Boltzmann transport, 3 runs (11 atoms, 3 bands): from 2 s (20 irreducible k-points) to 2 s (104 irreducible k-points) on 4 vCPUs (AMD EPYC), summing to 6 s.", "Together these used 25 vCPU-minutes."]}}